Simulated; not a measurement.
{"material": "amorphous SiO₂/largely crystalline HfO₂ with an oxide layer of 75% Nb and 25% Ba", "family": "dipole layers between amorphous silica and largely crystalline hafnia", "design": {"dopant": "Nb", "codopant": "Ba", "share": 25}, "added_cations_1e14_per_cm2": {"Ba": 1.81, "Nb": 5.44}, "method": "Learned potentials made this structure. NEP89 quenched the two films, and PET-MAD relaxed them, and then, with every mass set to 25 u, melted the middle of the stack at 5000 K, held it at 3200 K for 4.5 ps, cooled it to 1400 K in 9 ps and then to 100 K, and relaxed it. r²SCAN at 500 eV (PAW, Γ point, dipole correction) then relaxed it for up to 12 steps, towards 0.12 eV/Å. Atoms tagged 0 stayed where the potentials put them, and those tagged 2 moved as one body. The undoped stacks' and crystalline oxides' values were calculated beforehand in the DFT code, with the same PAW files. A threshold shift is the vacuum step of a blank, which is the same stack with a layer of HfO₂, less this stack's.", "check_against_measurements": "This method missed its check: for six elements, differences between mean shifts were 0.32 V off, where 0.25 was allowed and predicting no change gives 0.44. That supports a large change's direction, and not its size. The other quantities are unchecked. No measured shift was compared for Ba. No measured shift was compared for Nb.", "limits": "There is no silicon channel, gate metal or fixed charge, and the layer was put at the interface by hand. The potentials have no explicit long-range electrostatics. PET-MAD's energies favour large dipoles more than r²SCAN's do, so it probably exaggerates differences between layers. The slab's free faces can set its gap. The melt's height is fixed by an assumed volume for each oxide, which the added thickness mostly repeats.", "note": "This is one small glass. Its step scatters from glass to glass by 0.6 to 1.2 V, depending on the layer, so only the mean of many is a prediction. A state's shares are as the DFT code divides it among the atoms, and another division would give other shares.", "zero_of_the_shifts": "The blank only adds HfO₂ to HfO₂, which should shift nothing, yet its vacuum step lies 0.26 ± 0.05 V from that of the stack with no layer, for an unknown cause. So the zero of these shifts is unsure by about that much, and those from the blank were mostly more negative than the measured ones.", "threshold_shift_of_all_cells_V": {"mean": -0.672, "standard_error": 0.066, "cells": 127, "mean_from_the_stack_with_no_layer": -0.406}, "r2SCAN": {"vacuum_step_hafnia_less_silica_eV": -1.533, "slab_gap_eV": 3.6, "highest_filled_state_shares": {"O": 0.96, "Si": 0.03, "Hf": 0.0, "Nb": 0.01, "Ba": 0.0}, "lowest_empty_state_shares": {"O": 0.31, "Si": 0.0, "Hf": 0.04, "Nb": 0.64, "Ba": 0.0}, "threshold_shift_V": 0.164, "largest_force_left_eV_per_angstrom": 0.191, "dopants": {"Ba": {"effective_coordination_number": 6.06, "oxygen_bond_angstrom": 2.777, "share_of_its_oxygens_on_Si": 0.38, "share_of_its_oxygens_on_Hf": 0.46}, "Nb": {"effective_coordination_number": 4.9, "oxygen_bond_angstrom": 1.937, "share_of_its_oxygens_on_Si": 0.41, "share_of_its_oxygens_on_Hf": 0.37}}, "Si_O_Si_bridges": 41, "oxygens_on_one_Si": 14, "O_O_bonds": 0}, "structure_from_the_learned_potentials": {"cell_angstrom": [10.5, 10.5, 30.0], "elements": "O O Si O O O O Si Si O O Si O O O Si O O Si Si Si O O Si O O O Si O O Si Si O O O O O Si Si O O O Si Si O O Si O O Si O O O O O O O O O Si O Si Si O O O O Si Si O O Si Hf O O O Hf Hf O O O Hf O Hf O Hf Hf O O Hf Hf O O O O Hf O O O O Hf Hf O Hf Hf O O O O O O O O O Hf Hf Hf Hf O O O O O Hf O O Hf O O O O Hf O O O Hf Hf O O O Hf O O O O Nb O O O O Nb O O O O O Ba O Ba O Nb O Nb O O O Nb O Nb", "tags": "1000101110101100011011011111001100111011010100010001010111100101000010001122121211112122222221222112121221121122111212221221111111121222112212211111111111111111111111111", "positions_angstrom": [[9.898, 3.326, 10.144], [0.514, 7.755, 8.132], [7.578, 5.099, 6.17], [5.448, 2.96, 7.524], [9.955, 1.047, 11.3], [6.96, 9.418, 5.953], [6.527, 8.254, 15.548], [10.152, 4.681, 11.007], [2.51, 0.641, 9.494], [1.35, 4.02, 5.586], [1.988, 5.588, 16.734], [0.034, 3.964, 6.57], [1.256, 1.666, 9.323], [9.008, 9.832, 12.975], [3.249, 5.728, 5.816], [6.077, 6.374, 8.424], [7.47, 6.648, 5.596], [9.984, 5.958, 9.994], [10.247, 1.754, 9.89], [3.808, 7.034, 6.58], [8.439, 3.989, 13.553], [9.191, 4.816, 12.32], [5.039, 7.69, 5.752], [6.584, 2.341, 11.944], [0.347, 0.208, 18.756], [8.155, 9.794, 10.453], [7.059, 1.726, 10.509], [5.126, 4.84, 10.799], [6.71, 7.757, 7.857], [0.316, 5.029, 7.762], [6.91, 0.207, 9.885], [5.201, 8.836, 16.31], [4.504, 6.445, 7.954], [2.979, 3.756, 7.657], [5.57, 1.204, 12.564], [2.506, 0.266, 11.049], [8.339, 9.181, 17.327], [4.164, 3.02, 8.481], [5.91, 1.042, 15.93], [7.863, 2.587, 12.924], [4.05, 3.232, 5.333], [2.026, 6.147, 9.534], [5.555, 2.891, 5.918], [9.468, 9.998, 11.411], [9.461, 0.794, 8.764], [3.743, 1.508, 8.89], [9.966, 0.881, 7.235], [5.599, 10.017, 10.58], [0.534, 10.145, 6.922], [2.902, 4.169, 6.066], [2.411, 9.718, 8.662], [6.032, 5.959, 10.009], [6.595, 4.036, 5.406], [5.96, 3.846, 11.767], [0.008, 2.388, 6.958], [6.44, 9.242, 13.0], [3.944, 9.394, 12.604], [3.851, 5.541, 11.512], [0.258, 9.082, 11.149], [0.559, 6.25, 8.773], [9.084, 4.483, 6.005], [5.297, 10.116, 12.179], [1.488, 8.949, 7.576], [4.427, 3.843, 9.783], [8.576, 0.774, 6.425], [6.12, 1.372, 5.743], [6.996, 5.216, 7.706], [7.029, 0.372, 6.679], [2.32, 5.896, 11.117], [2.605, 8.134, 6.69], [6.599, 0.377, 8.304], [6.583, 7.89, 6.233], [9.472, 3.721, 16.793], [3.419, 9.09, 20.741], [6.492, 5.596, 24.658], [1.573, 0.348, 22.852], [3.953, 3.811, 20.543], [2.684, 9.095, 23.134], [5.297, 5.297, 20.342], [9.349, 3.847, 22.654], [7.452, 4.035, 16.545], [1.478, 5.598, 19.149], [6.02, 0.118, 19.996], [9.413, 3.868, 20.508], [4.049, 2.098, 24.623], [4.117, 0.525, 20.422], [0.097, 0.345, 24.24], [4.103, 0.349, 22.658], [9.298, 2.098, 24.614], [2.686, 2.098, 23.143], [7.934, 5.596, 23.131], [9.296, 5.601, 24.61], [6.493, 9.091, 24.659], [0.007, 4.163, 18.613], [1.24, 2.096, 24.667], [5.348, 0.342, 24.244], [4.1, 3.845, 22.659], [2.636, 3.802, 19.005], [2.909, 2.084, 21.09], [6.819, 3.844, 22.852], [4.183, 7.214, 20.504], [5.347, 7.343, 24.237], [6.676, 6.394, 17.34], [5.347, 3.844, 24.244], [7.935, 2.095, 23.136], [8.166, 5.637, 20.998], [2.809, 5.65, 20.966], [1.57, 3.846, 22.853], [0.617, 7.342, 18.934], [6.058, 7.607, 20.041], [9.347, 7.345, 22.647], [6.82, 0.344, 22.849], [0.187, 5.538, 20.74], [8.402, 7.284, 18.923], [7.019, 1.93, 19.128], [0.095, 3.846, 24.242], [7.089, 9.136, 19.161], [2.684, 5.598, 23.137], [1.239, 5.598, 24.661], [9.351, 0.35, 22.652], [7.334, 0.456, 15.26], [4.098, 7.343, 22.653], [6.492, 2.092, 24.663], [1.45, 2.152, 18.805], [8.182, 2.114, 20.997], [0.19, 2.174, 20.41], [9.738, 0.258, 20.639], [5.286, 2.464, 20.035], [7.824, 3.897, 19.138], [4.877, 4.498, 17.327], [9.546, 3.832, 14.739], [0.095, 7.345, 24.234], [0.308, 9.132, 20.911], [1.566, 7.346, 22.842], [4.05, 9.094, 24.609], [7.934, 9.095, 23.129], [6.951, 5.769, 19.361], [8.258, 9.063, 20.962], [6.818, 7.345, 22.842], [1.241, 9.093, 24.659], [9.793, 7.454, 20.532], [9.299, 9.096, 24.604], [4.048, 5.598, 24.614], [0.478, 2.145, 17.044], [4.522, 5.476, 15.058], [2.044, 9.158, 12.121], [3.917, 7.847, 16.168], [4.854, 10.314, 15.667], [1.39, 9.24, 13.728], [8.374, 0.328, 19.108], [5.938, 4.208, 15.578], [9.434, 5.93, 16.64], [8.816, 7.856, 14.888], [6.016, 1.378, 17.479], [5.47, 2.422, 15.157], [7.121, 4.781, 14.111], [0.55, 6.635, 14.342], [2.03, 7.204, 12.03], [2.122, 9.097, 17.756], [2.979, 0.821, 18.8], [9.618, 0.388, 17.315], [5.505, 9.024, 17.865], [8.19, 7.3, 16.74], [8.526, 2.012, 17.322], [1.196, 4.788, 11.609], [0.007, 9.998, 16.074], [3.778, 5.938, 16.77], [3.394, 6.716, 18.666], [7.764, 9.371, 14.289]]}, "structure_after_r2SCAN": {"cell_angstrom": [10.5, 10.5, 30.0], "elements": "O O Si O O O O Si Si O O Si O O O Si O O Si Si Si O O Si O O O Si O O Si Si O O O O O Si Si O O O Si Si O O Si O O Si O O O O O O O O O Si O Si Si O O O O Si Si O O Si Hf O O O Hf Hf O O O Hf O Hf O Hf Hf O O Hf Hf O O O O Hf O O O O Hf Hf O Hf Hf O O O O O O O O O Hf Hf Hf Hf O O O O O Hf O O Hf O O O O Hf O O O Hf Hf O O O Hf O O O O Nb O O O O Nb O O O O O Ba O Ba O Nb O Nb O O O Nb O Nb", "tags": "1000101110101100011011011111001100111011010100010001010111100101000010001122121211112122222221222112121221121122111212221221111111121222112212211111111111111111111111111", "positions_angstrom": [[9.896, 3.33, 10.088], [0.514, 7.755, 8.132], [7.578, 5.099, 6.17], [5.448, 2.96, 7.524], [9.946, 1.067, 11.298], [6.96, 9.418, 5.953], [6.417, 8.554, 15.447], [10.094, 4.689, 10.949], [2.527, 0.63, 9.51], [1.35, 4.02, 5.586], [1.728, 5.887, 16.45], [0.034, 3.964, 6.57], [1.264, 1.646, 9.349], [9.088, 9.778, 12.938], [3.249, 5.728, 5.816], [6.077, 6.374, 8.424], [7.47, 6.648, 5.596], [9.947, 5.977, 9.954], [10.248, 1.751, 9.884], [3.808, 7.034, 6.58], [8.248, 4.085, 13.425], [9.047, 4.836, 12.185], [5.039, 7.69, 5.752], [6.503, 2.37, 11.879], [-0.103, 0.461, 18.446], [8.212, 9.776, 10.411], [7.087, 1.7, 10.513], [5.094, 4.886, 10.769], [6.71, 7.757, 7.857], [0.316, 5.029, 7.762], [6.938, 0.179, 9.889], [5.018, 9.118, 16.09], [4.504, 6.445, 7.954], [2.979, 3.756, 7.657], [5.331, 1.368, 12.407], [2.576, 0.266, 11.066], [8.154, 9.395, 17.258], [4.164, 3.02, 8.481], [5.63, 1.331, 15.821], [7.739, 2.61, 12.934], [4.05, 3.232, 5.333], [2.007, 6.145, 9.555], [5.555, 2.891, 5.918], [9.511, 9.995, 11.391], [9.461, 0.794, 8.764], [3.743, 1.508, 8.89], [9.966, 0.881, 7.235], [5.646, 9.992, 10.613], [0.534, 10.145, 6.922], [2.902, 4.169, 6.066], [2.411, 9.718, 8.662], [6.006, 6.012, 10.011], [6.595, 4.036, 5.406], [5.977, 3.895, 11.671], [0.008, 2.388, 6.958], [6.552, 9.746, 13.132], [4.013, 9.37, 12.63], [3.805, 5.524, 11.514], [0.338, 9.122, 11.137], [0.559, 6.25, 8.773], [9.084, 4.483, 6.005], [5.305, 10.222, 12.2], [1.488, 8.949, 7.576], [4.408, 3.886, 9.752], [8.576, 0.774, 6.425], [6.12, 1.372, 5.743], [6.996, 5.216, 7.706], [7.029, 0.372, 6.679], [2.278, 5.908, 11.143], [2.605, 8.134, 6.69], [6.599, 0.377, 8.304], [6.583, 7.89, 6.233], [9.133, 4.06, 16.668], [3.024, 9.382, 20.575], [6.104, 5.897, 24.498], [1.185, 0.649, 22.692], [3.533, 4.098, 20.385], [2.296, 9.396, 22.974], [4.876, 5.593, 20.204], [8.962, 4.147, 22.493], [7.138, 4.411, 16.397], [1.106, 5.881, 18.998], [5.617, 0.397, 19.861], [9.011, 4.157, 20.354], [3.661, 2.399, 24.462], [3.709, 0.818, 20.269], [-0.291, 0.645, 24.079], [3.715, 0.649, 22.498], [8.91, 2.398, 24.453], [2.299, 2.398, 22.983], [7.546, 5.896, 22.97], [8.908, 5.901, 24.449], [6.105, 9.392, 24.498], [-0.344, 4.409, 18.489], [0.852, 2.397, 24.506], [4.96, 0.643, 24.083], [3.712, 4.146, 22.499], [2.244, 4.068, 18.824], [2.487, 2.376, 20.923], [6.431, 4.144, 22.691], [3.783, 7.509, 20.337], [4.959, 7.644, 24.076], [6.288, 6.72, 17.264], [4.96, 4.145, 24.084], [7.547, 2.396, 22.976], [7.789, 5.927, 20.869], [2.399, 5.948, 20.791], [1.182, 4.147, 22.692], [0.29, 7.641, 18.779], [5.658, 7.916, 19.922], [8.959, 7.645, 22.487], [6.432, 0.645, 22.688], [-0.195, 5.829, 20.572], [8.037, 7.541, 18.838], [6.587, 2.237, 19.008], [-0.293, 4.146, 24.081], [6.714, 9.42, 19.031], [2.296, 5.898, 22.976], [0.851, 5.899, 24.5], [8.963, 0.65, 22.491], [7.13, 0.776, 15.439], [3.71, 7.644, 22.492], [6.104, 2.393, 24.502], [1.037, 2.413, 18.613], [7.798, 2.399, 20.843], [-0.211, 2.423, 20.215], [9.336, 0.545, 20.449], [4.859, 2.744, 19.922], [7.392, 4.216, 19.046], [4.544, 4.748, 17.116], [9.33, 4.072, 14.642], [-0.293, 7.646, 24.073], [-0.062, 9.454, 20.721], [1.178, 7.647, 22.681], [3.662, 9.394, 24.448], [7.546, 9.395, 22.968], [6.542, 6.067, 19.255], [7.895, 9.374, 20.808], [6.43, 7.646, 22.681], [0.853, 9.393, 24.498], [9.443, 7.753, 20.388], [8.911, 9.397, 24.444], [3.66, 5.899, 24.454], [0.052, 2.406, 16.838], [4.335, 5.785, 14.868], [2.103, 9.182, 12.172], [3.737, 8.12, 15.988], [4.626, 10.585, 15.459], [1.419, 9.301, 13.776], [7.945, 0.63, 18.909], [5.671, 4.477, 15.334], [9.149, 6.165, 16.613], [8.708, 8.039, 14.926], [5.571, 1.746, 17.362], [5.231, 2.68, 14.961], [6.926, 4.921, 13.894], [0.269, 6.649, 14.166], [2.021, 7.225, 12.049], [1.813, 9.36, 17.519], [2.558, 1.072, 18.635], [9.089, 0.806, 17.088], [5.243, 9.361, 17.662], [7.886, 7.543, 16.693], [8.134, 2.429, 17.356], [1.108, 4.833, 11.623], [-0.933, 10.606, 15.455], [3.523, 6.219, 16.587], [3.038, 7.01, 18.478], [7.947, 9.735, 14.424]]}, "run_times": ["melt and quench of 2 cells with the learned potential PET-MAD, 64 runs (169 atoms): 2,236 to 5,344 s each on 4 vCPUs (AMD EPYC, Intel Xeon).", "r²SCAN relaxation, 127 runs (169 atoms): 127 to 1,087 s each on 16 vCPUs (AMD EPYC, Intel Xeon).", "HSE06 single point, 4 runs (169 atoms): 777 to 958 s each on 16 vCPUs (Intel Xeon)."]}